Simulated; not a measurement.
{"formula": "CrAl2", "space_group": "Pnma", "property": "altermagnetism and spin splitting", "method": {"name": "r²SCAN", "program": "dft", "known_error": "Its classing of a given order agreed with a second analysis for all 137 antiferromagnets in our tests, so it is as sure as the calculated order and structure."}, "notes": ["These values belong to the calculated collinear order, which may well not be the real one, and another order would have others.", "In the calculated order, spins are opposed in all of the Cr–Cr pairs at 2.83 Å and in none at 3.79 Å. The real crystal's pattern can be another.", "The remaining notes are on the crystal's structure and ground state.", "r²SCAN puts the magnetic metals Cr, Fe and Co too low in energy beside many of their compounds, so one that has been made can seem unstable, most of all where that element is among its competing phases.", "r²SCAN can give a metal moments that are too large, or that the real one lacks, and can choose the wrong order.", "r²SCAN's large moments on Cr made several metals' volumes over 5% too large in our tests."], "values": {"is_altermagnet": false, "largest_spin_moment_within_a_sphere_μB": 2.95, "best_other_order_less_best_altermagnet_meV_per_magnetic_atom": -177}, "structure": {"cell": {"a": 5.493, "b": 3.855, "c": 8.367}, "sites": [["Cr", "4c", 0.1218, 0.25, 0.0942], ["Al", "4c", 0.1276, 0.25, 0.7577], ["Al", "4c", 0.1281, 0.25, 0.4228]], "relaxed_in": "r²SCAN", "starting_structure": "a calculated one from the Alexandria database"}, "ground_state": {"method": "r²SCAN", "program": "dft", "energy_above_hull_meV_per_atom": 64, "magnetic_order": "antiferromagnetic"}, "notes_on_the_results": {"notes": ["It isn't an altermagnet, since an inversion takes one spin's atoms to the other's, which makes the two spins' bands the same at every k-point. Of the orders that were searched, the best altermagnet lies 177 meV per Cr higher. That compares the best order of each sort on the structure and k-points of the search's rougher runs, and so leaves out what each gains by relaxing."]}}